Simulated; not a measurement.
{"formula": "TaNb3C2As2", "space_group": "P3m1", "property": "electric field gradients and quadrupole couplings", "method": {"name": "r²SCAN", "program": "dft", "known_error": "In our tests on 74 crystals, 83 quadrupole couplings of various elements lay typically 10% from the measured ones, and within 25% four times in five, though small ones can be far off."}, "notes": ["The gradients are for atoms at rest. Vzz is the tensor's principal value of largest size. A coupling is the size of eQVzz/h, for the isotope's tabulated quadrupole moment Q (Stone, IAEA, INDC(NDS)-0833, 2021). A site's number counts its element's sites in the structure's order.", "Spin–orbit coupling is left out, which can move the gradients at and beside Ta. In our tests it moved some heavy elements' by next to nothing, and Bi's in Bi₂Se₃ by over half."], "values": {"sites": {"Ta": {"Vzz_1e21_V_per_m2": 1.92, "asymmetry": 0.0, "isotope": "181Ta", "quadrupole_coupling_size_MHz": 147, "highest_NQR_line_MHz": 31.6}, "Nb1": {"Vzz_1e21_V_per_m2": 1.86, "asymmetry": 0.0, "isotope": "93Nb", "quadrupole_coupling_size_MHz": 14.4, "highest_NQR_line_MHz": 2.4}, "Nb2": {"Vzz_1e21_V_per_m2": 1.48, "asymmetry": 0.0, "isotope": "93Nb", "quadrupole_coupling_size_MHz": 11.4, "highest_NQR_line_MHz": 1.91}, "Nb3": {"Vzz_1e21_V_per_m2": 1.21, "asymmetry": 0.0, "isotope": "93Nb", "quadrupole_coupling_size_MHz": 9.38, "highest_NQR_line_MHz": 1.56}, "C1": {"Vzz_1e21_V_per_m2": 0.28, "asymmetry": 0.0}, "C2": {"Vzz_1e21_V_per_m2": 0.19, "asymmetry": 0.0}, "As1": {"Vzz_1e21_V_per_m2": -4.53, "asymmetry": 0.0, "Vzz_axis": "along c", "isotope": "75As", "quadrupole_coupling_size_MHz": 34.1, "highest_NQR_line_MHz": 17.0}, "As2": {"Vzz_1e21_V_per_m2": -3.26, "asymmetry": 0.0, "Vzz_axis": "along c", "isotope": "75As", "quadrupole_coupling_size_MHz": 24.5, "highest_NQR_line_MHz": 12.2}}}, "structure": {"cell": {"a": 3.34, "c": 11.866}, "sites": [["Ta", "1a", 0, 0, 0], ["Nb", "1a", 0, 0, 0.3113], ["Nb", "1b", "1/3", "2/3", 0.5001], ["Nb", "1b", "1/3", "2/3", 0.8119], ["C", "1c", "2/3", "1/3", 0.4056], ["C", "1c", "2/3", "1/3", 0.9084], ["As", "1a", 0, 0, 0.656], ["As", "1b", "1/3", "2/3", 0.1548]], "relaxed_in": "r²SCAN", "starting_structure": "a calculated one from the Open Quantum Materials Database"}, "ground_state": {"method": "r²SCAN", "program": "dft", "energy_above_hull_meV_per_atom": 24, "magnetic_order": "none"}, "notes_on_the_results": {"notes": ["By Löwdin's projections, As1's p orbital along the axis of Vzz holds 1.28 electrons, and the two across it 1.20 each on average; As2's p orbital along the axis of Vzz holds 1.29 electrons, and the two across it 1.22 each on average. These counts move charge from anions to cations, so they compare only between sites with like neighbours, and to about 0.03 electron. In our tests an imbalance of under 0.2 electron followed the gradient poorly.", "At Ta, Nb1, Nb2, Nb3, C1 and C2, a coarser mesh of k-points may change the gradient by up to a quarter, or by 0.04 × 10²¹ V/m² where it is small."]}, "run_times": {"this_property": ["r²SCAN single point with electric field gradients, 2 runs (8 atoms): 17 s (1,800 k-points) and 25 s (4,032 k-points) on 16 vCPUs (AMD EPYC).", "r²SCAN single point (8 atoms, 972 k-points): 36 s on 4 vCPUs (AMD EPYC).", "Together these used 14 vCPU-minutes."]}}